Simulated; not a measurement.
{"property": "migration barrier of a dopant or an impurity", "host": "TaN", "host_structure": "WC-type", "guest": "Sn", "defect": "Sn on a site of Ta, paired with a vacancy of Ta", "definition": "The highest point of the lowest path that was found on which the guest can travel without end in at least one direction, counted from the defect's lowest form (a form is a relaxed local minimum). As for diffusion in equilibrium, the path needn't pass through that form, though a guest that starts there has to get out of it first. Only paths on which the vacancy stays within 4.2 Å of the guest's site count, so the path has any way that the vacancy needs round the guest as well as their exchange. At most one host atom may be on a site of another element, and it has to stay near the guest. It leaves out the energy to form the vacancy.", "method": "Plane-wave PAW DFT in our DFT code, on the host's r²SCAN lattice, with the supercell fixed and all atoms free. Forms were relaxed from many starts and joined by climbing-image elastic bands, in r²SCAN at 420 eV, in 96 sites with 2×2×2 k-points. In all it took 20 relaxations and 31 bands in r²SCAN. r²SCAN's barrier is from single points on the deciding structures, at 520 eV with 5×5×4 k-points. It has no spin polarisation. There is no zero-point, thermal, spin–orbit or added dispersion term.", "known_errors": "r²SCAN missed 10 measured activation energies of solutes in Cu and Al by 0.23 eV on average (at worst 0.56 too low). No other host was checked. The search can miss a lower form or path. A second one, with other random starts and twice the effort, moved 3 of 97 barriers by over 0.1 eV. VASP, on the same structures, came within 0.02 eV of 18 r²SCAN barriers of closed-shell defects in hosts with a gap, on average, and 0.11 at worst.", "migration_barrier_eV": {"r2SCAN": 4.23}, "r2SCAN_barrier_is_for_travel": "at least along [0 0 1], by a path that became the lowest only with the final single points", "directions": {"about": "These are r²SCAN's as relaxed, and those by extent count from form A. Directions and planes are in the conventional cell, and stand for their equivalents, which together may span more dimensions than one path does. All but the lowest had a lighter search, and so are upper bounds.", "r2SCAN_barriers_by_extent_of_travel_eV": {"within the (0 0 1) plane": 4.2, "in all three dimensions": 4.23}}, "path": {"about": "Structures and energies here are r²SCAN's as relaxed, before the final single points, and energies count from form A. A letter stands for all of a form's copies by symmetry, and a hop may be taken either way. Up to five of the lowest forms are listed, with those on the path. Other atoms than those named may lie well off their sites.", "forms": {"A": {"r2SCAN_energy_eV": 0.0, "is": "Sn 0.4 Å from a site of Ta, with a site of Ta empty 2.9 Å from its own. Nearest to the guest are 3 N at 2.23 to 2.24 Å and 3 N at 2.60 to 2.61 Å."}, "B": {"r2SCAN_energy_eV": 0.34, "is": "Sn on a site of Ta, with a site of Ta empty 2.9 Å from its own. Nearest to the guest are 6 N at 2.30 to 2.38 Å and 1 Ta at 2.82 Å."}, "C": {"r2SCAN_energy_eV": 0.8, "is": "Sn on a site of Ta, with a site of Ta empty 4.1 Å from its own. Nearest to the guest are 6 N at 2.33 to 2.38 Å and 1 Ta at 2.90 Å."}, "D": {"r2SCAN_energy_eV": 2.72, "is": "Sn on a site of Ta, with a site of Ta empty 2.9 Å from its own. Nearest to the guest are 6 N at 2.27 to 2.45 Å."}, "E": {"r2SCAN_energy_eV": 5.5, "is": "Sn between the sites, which leaves two sites empty, 2.2 Å apart, and a host atom on another element's site. Nearest to the guest are 2 N at 2.10 to 2.30 Å."}}, "hops": [{"hop": 1, "between": ["A", "C"], "largest_moves": "Ta by 2.9 Å", "r2SCAN_energies_along_it_eV": [0.0, 0.8, 3.05, 4.15, 4.23, 3.77, 1.99, 0.8], "is_the_highest": true}, {"hop": 2, "between": ["D", "C"], "largest_moves": "Ta by 1.4 Å", "r2SCAN_energies_along_it_eV": [2.72, 2.84, 2.48, 1.37, 0.8]}, {"hop": 3, "between": ["B", "D"], "largest_moves": "Ta by 1.3 Å", "r2SCAN_energies_along_it_eV": [0.34, 1.16, 2.44, 2.79, 2.72]}, {"hop": 4, "between": ["A", "A"], "largest_moves": "Sn by 2.1 Å", "r2SCAN_energies_along_it_eV": [0.0, 0.25, 0.94, 1.53, 0.96, 0.25, 0.0]}], "a_sequence_of_hops_that_repeats": [1, 2, 3, 3, 2, 1, 4], "at_the_highest_saddle": "Nearest to the guest are 6 N at 2.33 to 2.45 Å and 3 Ta at 2.90 to 2.91 Å.", "r2SCAN_top_of_the_lowest_path_found_that_passes_through_A_as_relaxed_eV": 4.23}, "r2SCAN_as_relaxed_by_sites_in_the_supercell_eV": {"96": 4.2}, "structures": {"about": "The cells are the host's r²SCAN ones. The atoms are those within 4.5 Å of the guest, in Å from it, as r²SCAN relaxed them. The saddle needn't lie beside the lowest form.", "space_group": "P-6m2 (187)", "conventional_cell_ang": [[2.936, 0.0, 0.0], [-1.468, 2.543, 0.0], [0.0, 0.0, 2.885]], "supercell_ang": [[0.0, -10.171, 0.0], [-8.808, 5.085, 0.0], [0.0, 0.0, -11.538]], "lowest_form": ["Sn 0.00 0.00 0.00", "N 0.00 1.91 -1.15", "N 1.65 -0.96 -1.15", "N -1.66 -0.96 -1.15", "N 0.00 1.77 1.90", "N 1.53 -0.89 1.90", "N -1.54 -0.89 1.91", "Ta 2.92 -0.02 0.37", "Ta 1.45 2.54 0.37", "Ta -1.45 2.54 0.37", "Ta 1.47 -2.53 0.37", "Ta -1.48 -2.53 0.37", "Ta -2.93 -0.02 0.37", "Ta -0.01 0.00 3.25", "N 2.90 1.68 -1.09", "N 0.00 -3.36 -1.09", "N -2.91 1.68 -1.09", "N 2.92 1.69 1.81", "N 0.00 -3.38 1.81", "N -2.93 1.69 1.81", "Ta -1.43 2.56 -2.53", "Ta 1.50 -2.52 -2.53", "Ta 2.93 -0.05 -2.53", "Ta 1.42 2.57 -2.53", "Ta -2.93 -0.05 -2.53", "Ta -1.51 -2.52 -2.53", "Ta 2.93 -0.01 3.26", "Ta 1.46 2.55 3.26", "N 1.56 -0.90 -4.00", "N 0.00 1.80 -4.00", "N -1.56 -0.90 -4.00", "Ta 1.47 -2.54 3.26", "Ta -1.46 2.55 3.26", "Ta -1.48 -2.54 3.26", "Ta -2.94 -0.01 3.26"], "highest_saddle": ["Sn 0.00 0.00 0.00", "N -1.63 -0.93 -1.39", "N 1.64 -0.80 -1.48", "N -0.01 1.92 -1.37", "N -1.52 -0.86 1.66", "N 1.56 -0.85 1.66", "N 0.04 1.80 1.65", "Ta -1.45 -2.51 0.11", "Ta 1.50 -2.48 0.11", "Ta -2.91 0.00 0.11", "Ta -1.42 2.57 0.12", "Ta 2.97 0.02 0.11", "Ta 1.50 2.60 0.04", "Ta 0.03 0.03 3.02", "Ta 0.97 1.06 -2.84", "N 0.03 -3.32 -1.34", "N -2.88 1.70 -1.34", "N 2.99 1.64 -1.33", "N 0.03 -3.35 1.56", "N -2.90 1.72 1.55", "N 2.95 1.72 1.54", "Ta -1.47 -2.48 -2.77", "Ta -2.90 -0.02 -2.78", "Ta 1.53 -2.48 -2.78", "Ta -1.42 2.57 -2.78", "Ta -1.45 -2.52 3.01", "Ta -2.92 0.02 3.01", "Ta 1.50 -2.51 3.01", "Ta -1.43 2.58 3.00", "Ta 2.97 0.03 3.01", "Ta 1.49 2.58 3.01", "Ta 3.20 -0.09 -2.78"]}, "warnings_in_any_run_including_those_set_aside": {"cutoff_below_recommended": "The cutoff of 420 eV is below the recommended 500 eV.", "neb_electronic_states": "The barrier may be based on energies from two different electronic states.", "neb_end_point": "The last end point is at least 2.362 eV higher than another geometry on the same side of the energy maximum, so the barrier from this end point is underestimated."}, "run_times": ["a stretch of the search, which is many r²SCAN relaxations and elastic bands, in our DFT code, 4 runs (95 atoms): 535 to 6,880 s each on 16 vCPUs (AMD EPYC, Intel Xeon).", "r²SCAN single point, at the higher cutoff and on the finer mesh, in our DFT code, 4 runs (95 atoms): 300 to 365 s each on 16 vCPUs (AMD EPYC)."]}